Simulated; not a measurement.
{"formula": "ZrI3", "space_group": "P6_3/mcm", "property": "band gap", "method": {"name": "HSE06, without phonons or spin–orbit coupling, but for the values that name the coupling", "program": "dft", "known_error": "In our tests HSE06 closed several narrow gaps, of up to 0.3 eV, and an optical one of 0.75 eV. A zero can also be false where the real crystal has a lower symmetry."}, "notes": ["The calculation keeps the crystal's symmetry, so it could miss a gap that needs orbitals or charges to order, or atoms to pair."], "structure": {"cell": {"a": 7.32, "c": 6.521}, "sites": [["Zr", "2b", 0, 0, 0], ["I", "6g", 0.3295, 0, 0.25]], "relaxed_in": "r²SCAN+rVV10", "starting_structure": "a calculated one from the Materials Project"}, "values": {"band_gap_eV": 0.0, "band_gap_with_spin_orbit_eV": 0.0}, "ground_state": {"method": "r²SCAN+rVV10", "program": "dft", "energy_above_hull_meV_per_atom": 0, "band_gap_eV": 0.0, "band_gap_with_spin_orbit_eV": 0.0, "magnetic_order": "none"}, "notes_on_the_results": {"notes": ["When HSE06 is made self-consistent with spin–orbit coupling, any gap is still under 0.05 eV."]}, "run_times": {"this_property": ["HSE06 single point with band energies (8 atoms, 4×4×4 k-mesh, bands at 6 k-points): 2.2 min on 16 vCPUs (AMD EPYC).", "HSE06+SOC single point with band energies (8 atoms, 4×4×4 k-mesh, bands at 1 k-point): 5.0 min on 32 vCPUs (AMD EPYC).", "Together these used 3.2 vCPU-hours."]}}